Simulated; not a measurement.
{"formula": "MoO3", "space_group": "P6_3", "property": "infrared spectrum", "method": {"name": "r²SCAN, from the harmonic vibrations at Γ and the Born charges", "program": "dft", "known_error": "In our tests of r²SCAN on 200 measured infrared and Raman lines of 41 crystals, half of the frequencies were within 1.6% and nine in ten within 7%, soft ones worst, but no intensity was compared with a measurement."}, "notes": ["By symmetry, the optical modes are 4E2, seen in Raman spectra alone; 3A + 3E1, seen in both Raman and infrared spectra; and 4B, seen in neither.", "Only a few kinds of bond are examined in naming a mode's motion, so it may also stretch others.", "The lines are at their harmonic, transverse frequencies. Stability away from Γ wasn't calculated. Intensities are areas, averaged over directions and for a mole of the formula as it's written. A relative one has the largest as 100, and is null where symmetry forbids the line. Brackets give the direction of the field that is absorbed. Only the main shares of the kinetic energy are given.", "The remaining notes are on the crystal's structure and ground state.", "The gap in r²SCAN is typically 20 to 30% too narrow, by our tests."], "caution": "The crystal's structure or ground state is in some doubt; see the notes after the results.", "values": {"infrared_active_lines": 6, "strongest_line_cm-1": 714, "its_intensity_km_per_mol": 3572, "total_intensity_km_per_mol": 6390, "highest_polar_longitudinal_frequency_cm-1": 939, "lines": [{"frequency_cm-1": 155, "symmetry": "E2", "relative_intensity": null, "raman_active": true, "kinetic_energy": "Mo 52%, O 48%"}, {"frequency_cm-1": 213, "symmetry": "E2", "relative_intensity": null, "raman_active": true, "kinetic_energy": "O 78%, Mo 22%"}, {"frequency_cm-1": 218, "symmetry": "B", "relative_intensity": null, "raman_active": false, "kinetic_energy": "O 74%, Mo 26%"}, {"frequency_cm-1": 292, "symmetry": "A (∥ c)", "relative_intensity": 11, "raman_active": true, "kinetic_energy": "O 89%"}, {"frequency_cm-1": 292, "symmetry": "E1 (⊥ c)", "relative_intensity": 33, "raman_active": true, "kinetic_energy": "O 80%, Mo 20%"}, {"frequency_cm-1": 336, "symmetry": "A (∥ c)", "relative_intensity": 4, "raman_active": true, "kinetic_energy": "O 83%, Mo 17%"}, {"frequency_cm-1": 376, "symmetry": "B", "relative_intensity": null, "raman_active": false, "kinetic_energy": "Mo 70%, O 30%"}, {"frequency_cm-1": 389, "symmetry": "E2", "relative_intensity": null, "raman_active": true, "kinetic_energy": "O 93%"}, {"frequency_cm-1": 402, "symmetry": "E1 (⊥ c)", "relative_intensity": 3, "raman_active": true, "kinetic_energy": "O 98%"}, {"frequency_cm-1": 448, "symmetry": "B", "relative_intensity": null, "raman_active": false, "kinetic_energy": "O 100%"}, {"frequency_cm-1": 714, "symmetry": "E1 (⊥ c)", "relative_intensity": 100, "raman_active": true, "kinetic_energy": "O 88%", "motion": "stretches Mo–O"}, {"frequency_cm-1": 779, "symmetry": "E2", "relative_intensity": null, "raman_active": true, "kinetic_energy": "O 81%, Mo 19%", "motion": "stretches Mo–O"}, {"frequency_cm-1": 801, "symmetry": "A (∥ c)", "relative_intensity": 27, "raman_active": true, "kinetic_energy": "O 95%", "motion": "stretches Mo–O"}, {"frequency_cm-1": 986, "symmetry": "B", "relative_intensity": null, "raman_active": false, "kinetic_energy": "O 96%", "motion": "stretches Mo–O"}]}, "structure": {"cell": {"a": 4.937, "c": 4.629}, "sites": [["Mo", "2b", "1/3", "2/3", 0], ["O", "6c", 0.0007, 0.3733, 0.8224]], "relaxed_in": "r²SCAN", "starting_structure": "a calculated one from the Alexandria database"}, "ground_state": {"method": "r²SCAN", "program": "dft", "energy_above_hull_meV_per_atom": 52, "magnetic_order": "none"}, "notes_on_the_results": {"notes": ["The Born charges, as means over directions and each element's atoms, are 6.89 for Mo and −2.30 for O. A line's dipole needn't follow from the mean Born charges, since their principal values run from −5.01 to −0.74 for O.", "The remaining notes are on the crystal's structure and ground state.", "The crystal lies 52 meV per atom above another structure of this formula, one from the Materials Project in space group P2_1/c.", "Another structure of this formula, a measured one (COD 9014987) in space group Pnma, lies 24 meV per atom below the crystal."]}, "run_times": {"this_property": ["r²SCAN DFPT Γ-point phonons, permittivity and Born charges with their ground state (8 atoms, 6×6×6 k-mesh, further k-points of its own for the field's response): 16 s on 16 vCPUs (AMD EPYC)."]}}